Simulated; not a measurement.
{"property": "hyperfine couplings of a paramagnetic defect, as ESR and ENDOR would see them", "host": "bixbyite In₂O₃", "formula": "In2O3", "defect": "Ru on a site of In", "symbol": "Ru_In", "charge": 1, "spin_S": "1", "lies_on": "site 1 of In's 2 kinds (6 O at a mean 2.18 Å in the crystal)", "method": "Every coupling is calculated by DFT, and not measured, in the plane-wave PAW program VASP 6.6.1 (a patched build), with the tensors as in Szász, Hornos, Marsman and Gali (Phys. Rev. B 88, 075202). Each is under its method's name: the screened hybrid HSE06; DD-PBE0, an unscreened hybrid with a share of 1/ε∞ = 0.232 of exact exchange (with ε∞ from r²SCAN in our DFT code); the meta-GGA r²SCAN; or the GGA PBEsol. With less exact exchange a trapped carrier tends to spread further. The cell has 160 sites, on r²SCAN's lattice from our DFT code, with one mean-value k-point, a cutoff of 400 eV and the PAW files In_d, O and Ru_sv_GW. The starting structure and the spin came from an earlier search over sites, shapes and spins, in r²SCAN and HSE06 in our DFT code. HSE06 relaxed it at that spin, aiming at forces under 0.05 eV/Å. Each method was then made self-consistent at that one structure and spin, from HSE06's orbitals. To show the one k-point's error, which is probably smaller in the hybrids, PBEsol was also run on a 2×2×2 Monkhorst–Pack mesh. The contact term includes VASP's perturbative term for the core's polarisation at O and Ru, which VASP finds with a GGA's potential in every method. It leaves out the frozen core's polarisation at In. No zero-field splitting is given, since this method can't give one for spins on heavier atoms or on separate anions. The calculation is scalar-relativistic, with no spin–orbit coupling, and so has no g shift and no orbital term. It has no vibrations either. Nuclear spins, moments and abundances are from EasySpin's table, after Stone (IAEA INDC(NDS)-0658 and 0650).", "lab_check": "For transition-metal guests' own nuclei, the method missed its check against 28 measured couplings: HSE06's median error in a coupling's size was 39%, with 8 within 30%. DD-PBE0's was 39%, r²SCAN's 51% and PBEsol's 48%. Even the 16 d³ and d⁵ ions of V to Fe, which have little orbital moment, were all too small in size in HSE06, by 30 to 57%. The 5 d⁷ and d⁸ ions of Co, Ni and Cu, whose orbital term is left out, were all too large, by 15 to 216%. For nuclei other than transition-metal guests' own, the method passed its check against 73 measured couplings of 45 centres: HSE06's median error in a coupling's size was 7%, with 65 within 30%. DD-PBE0's was 7%, r²SCAN's 10% and PBEsol's 19%. HSE06's median error in 16 measured quadrupole couplings' sizes was 8%, and 58 of 71 centres had the point group of their source's model. Signs weren't checked, and many of the measured values were read from abstracts or from others' tables. Another 8 measured centres have no finished calculation.", "known_error": "In tests in HSE06 on a few centres, the largest coupling of the atom with the most spin changed by up to 7% in a cell twice as large (5 centres, in SiC, AlN, Si₃N₄ and HfO₂), by up to 3% with a higher cutoff and finer grids (9 centres), and by under 1% when relaxed further (10). In the first two of those tests, weaker couplings changed by up to 11% and 6%. All of those were at the Γ point. For five more centres in smaller cells of InGaZnO₄, In₂O₃ and ZnO, three of them at a mean-value point, the higher cutoff and finer grids changed none by over 4%. In narrower gaps the spin reaches further, and the errors are larger: for Se⁺ in Si, in PBEsol, 512 sites on a mesh changed the nearest Si's coupling by about 20%, and a weaker one by over a factor of two. Each PAW file was tested on a few small radicals or free ions, against all-electron X2C in PySCF in the same functional, with the coupling's operator by our own code. Each isotope below has VASP's error in a for the worst test with s-like spin, and for the worst with pure p or d spin, whose a comes from polarisation alone, where there was such a test. Those errors are percentages of the all-electron HSE06 value, and a positive one lies on the side away from zero. With p or d spin, much of r²SCAN's and PBEsol's difference from HSE06 in a is this error in the core's treatment, so b and the atoms' spins compare the functionals more fairly. The field gradients weren't tested in that way. Quadrupole couplings of B, Zn, Ga, Ge and In may be somewhat off. Searching 47 defects again, with three times the random moves, found a state that was over 0.1 eV lower at 5 of their 154 stable charges (3%), all in oxides.", "definitions": "Couplings are for H = S·A·I, with the state's whole spin S, and include the sign of the isotope's magnetic moment. The isotropic part a is the contact term. The axial part b is half of the dipolar principal value of largest size, so an axial tensor has a + 2b along its axis and a − b across it. At g = 2, 28.0 MHz splits a line by 1 mT. Vzz is the electric field gradient's principal value of largest size, and η is |Vxx − Vyy|/|Vzz|. In the methods other than HSE06, b and Vzz are from the principal values whose axes lie nearest to HSE06's. An atom's spin is the net spin, in electrons, of all the space that is nearer to it than to any other atom, so a vacancy's is shared among its neighbours. The parts by angular momentum are those within its PAW sphere, which misses much of a diffuse orbital and can take in some of a neighbour's. Places are in Å from the defect's middle. They and the axes are in the Cartesian frame of the primitive cell below. A small v is a vacancy.", "notes": ["Spin lies in the d shell of Ru. Except in high-spin d⁵ and octahedral d³, the missing orbital term can change its couplings by up to a factor of three, or even their sign.", "The quadrupole coupling of Ru may be somewhat off, through its PAW file."], "structure_in_HSE06": {"in_words": "One Ru lies on a 6-fold site of In, with 6 O at 1.97 to 2.05 Å.", "atoms_as_element_x_y_z_spin": ["Ru 0.00 0.00 0.00 1.63", "O -1.25 0.82 -1.29 0.10", "O 1.25 -0.82 1.29 0.10", "O -1.34 -1.27 0.88 0.02", "O 1.34 1.27 -0.88 0.02", "O 0.88 -1.32 -1.30 0.01", "O -0.88 1.32 1.30 0.01"]}, "spin_on_all_atoms_by_element": {"HSE06": {"In": 0.04, "O": 0.33, "Ru": 1.63}, "DD-PBE0": {"In": 0.04, "O": 0.34, "Ru": 1.62}, "r²SCAN": {"In": 0.05, "O": 0.4, "Ru": 1.55}, "PBEsol": {"In": 0.06, "O": 0.5, "Ru": 1.44}, "PBEsol on the mesh": {"In": 0.06, "O": 0.49, "Ru": 1.45}}, "isotopes": {"¹⁰¹Ru": {"I": "5/2", "γ/2π_MHz/T": -2.195, "Q_barn": 0.46, "natural_abundance_percent": 17.06, "tests_on_radicals": {"with pure d spin": {"all_electron_a_in_HSE06_MHz": 149, "VASP's_error_percent": {"HSE06": 1, "r²SCAN": 4, "PBEsol": 0}}}}, "¹¹⁵In": {"I": "9/2", "γ/2π_MHz/T": 9.386, "Q_barn": 0.77, "natural_abundance_percent": 95.71, "tests_on_radicals": {"with s-like spin": {"all_electron_a_in_HSE06_MHz": 3007, "VASP's_error_percent": {"HSE06": -3, "r²SCAN": 0, "PBEsol": 1}}, "with pure p spin": {"all_electron_a_in_HSE06_MHz": -489, "VASP's_error_percent": {"HSE06": -3, "r²SCAN": 2, "PBEsol": -2}}, "VASP's_error_in_b_in_HSE06_percent": 0}}, "¹⁷O": {"I": "5/2", "γ/2π_MHz/T": -5.774, "Q_barn": -0.0256, "natural_abundance_percent": 0.038, "tests_on_radicals": {"with s-like spin": {"all_electron_a_in_HSE06_MHz": -275, "VASP's_error_percent": {"HSE06": 3, "r²SCAN": 15, "PBEsol": 6}}, "with pure p spin": {"all_electron_a_in_HSE06_MHz": -58.8, "VASP's_error_percent": {"HSE06": 5, "r²SCAN": 69, "PBEsol": 19}}, "VASP's_error_in_b_in_HSE06_percent": 2}}}, "about_the_shells": "No symmetry was imposed on the runs. The approximate point group has those of the crystal's operations that keep the nearby atoms within 0.07 Å (0.2 Å in a flexible network, if its bonds match), and the main spins and their couplings within 15%, in HSE06 or on a mesh if one was run. Spins and tensors are averaged over it, since the supercell and its k-point often have less symmetry than the defect. Where they split like nuclei by more than that, the group found is too low. A shell is the nuclei of one element that lie about as far from the defect's middle and whose principal values match within about 5% of the largest, by symmetry or by chance. Its values are their mean, and its place, neighbours and axis are those of one of them. Only the defect's own atoms, those with the most spin and the most strongly coupled are given, and none that lies nearly as close to the defect's image in the next cell. The values are for one frozen structure, whose spin can be gathered on fewer atoms than ESR finds. A real centre that hops or tunnels between like distortions shows their average, and one on another of the host's sites may differ.", "approximate_point_group": "Ci", "shells": [{"nucleus": "¹⁰¹Ru", "count": 1, "role": "the defect's own and the one with the most spin in HSE06", "place_Å": "0.00 0.00 0.00", "neighbours": "6 O at 1.97 to 2.05 Å", "spin_on_each_atom": {"HSE06": 1.628, "DD-PBE0": 1.619, "r²SCAN": 1.553, "PBEsol": 1.44, "PBEsol on the mesh": 1.449}, "spin_in_its_sphere_in_HSE06": {"s": 0.008, "p": 0.006, "d": 1.575, "f": 0.001}, "isotropic_a_MHz": {"HSE06": 75.0, "DD-PBE0": 76.6, "r²SCAN": 80.2, "PBEsol": 47.6, "PBEsol on the mesh": 48.6}, "core's_part_of_a_in_HSE06_MHz": 22.2, "axial_b_MHz": {"HSE06": -18.3, "DD-PBE0": -18.2, "r²SCAN": -16.0, "PBEsol": -16.4, "PBEsol on the mesh": -16.0}, "principal_values_in_HSE06_MHz": [94.8, 91.8, 38.3], "axis_of_b_in_HSE06": "0.62 -0.46 0.64", "quadrupole_coupling_eQVzz/h_MHz": {"HSE06": 156, "DD-PBE0": 155, "r²SCAN": 141, "PBEsol": 137, "PBEsol on the mesh": 133}, "η_in_HSE06": 0.14}, {"nucleus": "¹¹⁵In", "count": 2, "place_Å": "-2.53 2.18 0.04", "from_the_nearest_atom_with_the_most_spin_Å": 3.34, "neighbours": "6 O at 2.12 to 2.29 Å", "spin_on_each_atom": {"HSE06": 0.009, "DD-PBE0": 0.009, "r²SCAN": 0.01, "PBEsol": 0.013, "PBEsol on the mesh": 0.013}, "spin_in_its_sphere_in_HSE06": {"s": 0.005, "p": 0.005, "d": 0.001}, "isotropic_a_MHz": {"HSE06": 71.2, "DD-PBE0": 72.7, "r²SCAN": 86.2, "PBEsol": 110, "PBEsol on the mesh": 107}, "axial_b_MHz": {"HSE06": 3.08, "DD-PBE0": 3.13, "r²SCAN": 3.16, "PBEsol": 3.81, "PBEsol on the mesh": 3.82}, "principal_values_in_HSE06_MHz": [77.4, 68.4, 67.9], "axis_of_b_in_HSE06": "0.81 -0.59 -0.01", "quadrupole_coupling_eQVzz/h_MHz": {"HSE06": -134, "DD-PBE0": -134, "r²SCAN": -127, "PBEsol": -128, "PBEsol on the mesh": -128}, "η_in_HSE06": 0.9}, {"nucleus": "¹¹⁵In", "count": 2, "place_Å": "0.00 2.54 -2.18", "from_the_nearest_atom_with_the_most_spin_Å": 3.34, "neighbours": "6 O at 2.12 to 2.30 Å", "spin_on_each_atom": {"HSE06": 0.009, "DD-PBE0": 0.009, "r²SCAN": 0.01, "PBEsol": 0.013, "PBEsol on the mesh": 0.013}, "spin_in_its_sphere_in_HSE06": {"s": 0.005, "p": 0.005, "d": 0.001}, "isotropic_a_MHz": {"HSE06": 70.3, "DD-PBE0": 71.7, "r²SCAN": 85.0, "PBEsol": 107, "PBEsol on the mesh": 107}, "axial_b_MHz": {"HSE06": 3.16, "DD-PBE0": 3.21, "r²SCAN": 3.24, "PBEsol": 3.94, "PBEsol on the mesh": 3.88}, "principal_values_in_HSE06_MHz": [76.6, 67.5, 66.8], "axis_of_b_in_HSE06": "0.06 0.82 -0.57", "quadrupole_coupling_eQVzz/h_MHz": {"HSE06": 171, "DD-PBE0": 171, "r²SCAN": 162, "PBEsol": 164, "PBEsol on the mesh": 164}, "η_in_HSE06": 0.74}, {"nucleus": "¹¹⁵In", "count": 2, "place_Å": "-2.88 -0.03 -2.53", "from_the_nearest_atom_with_the_most_spin_Å": 3.83, "neighbours": "6 O at 2.11 to 2.22 Å", "spin_on_each_atom": {"HSE06": 0.003, "DD-PBE0": 0.003, "r²SCAN": 0.003, "PBEsol": 0.004, "PBEsol on the mesh": 0.004}, "spin_in_its_sphere_in_HSE06": {"s": 0.001, "p": 0.001, "d": 0.001}, "isotropic_a_MHz": {"HSE06": 14.3, "DD-PBE0": 14.8, "r²SCAN": 17.6, "PBEsol": 25.1, "PBEsol on the mesh": 23.6}, "axial_b_MHz": {"HSE06": 1.22, "DD-PBE0": 1.24, "r²SCAN": 1.3, "PBEsol": 1.51, "PBEsol on the mesh": 1.5}, "principal_values_in_HSE06_MHz": [16.8, 13.2, 13.0], "axis_of_b_in_HSE06": "0.75 0.24 0.61", "quadrupole_coupling_eQVzz/h_MHz": {"HSE06": -141, "DD-PBE0": -141, "r²SCAN": -134, "PBEsol": -135, "PBEsol on the mesh": -135}, "η_in_HSE06": 0.32}, {"nucleus": "¹⁷O", "count": 2, "place_Å": "1.25 -0.82 1.29", "from_the_nearest_atom_with_the_most_spin_Å": 1.97, "neighbours": "1 Ru at 1.97 Å and 3 In at 2.22 to 2.30 Å", "spin_on_each_atom": {"HSE06": 0.102, "DD-PBE0": 0.103, "r²SCAN": 0.112, "PBEsol": 0.126, "PBEsol on the mesh": 0.126}, "spin_in_its_sphere_in_HSE06": {"s": 0.001, "p": 0.064}, "isotropic_a_MHz": {"HSE06": -2.77, "DD-PBE0": -2.66, "r²SCAN": -7.4, "PBEsol": -1.4, "PBEsol on the mesh": -1.44}, "core's_part_of_a_in_HSE06_MHz": 5.61, "axial_b_MHz": {"HSE06": 4.66, "DD-PBE0": 4.65, "r²SCAN": 4.34, "PBEsol": 4.83, "PBEsol on the mesh": 4.85}, "principal_values_in_HSE06_MHz": [-8.83, 6.54, -6.04], "axis_of_b_in_HSE06": "0.61 -0.50 0.62", "quadrupole_coupling_eQVzz/h_MHz": {"HSE06": -3.06, "DD-PBE0": -3.02, "r²SCAN": -2.88, "PBEsol": -2.44, "PBEsol on the mesh": -2.44}, "η_in_HSE06": 0.49}, {"nucleus": "¹⁷O", "count": 2, "place_Å": "1.34 1.27 -0.88", "from_the_nearest_atom_with_the_most_spin_Å": 2.05, "neighbours": "1 Ru at 2.05 Å and 3 In at 2.19 to 2.25 Å", "spin_on_each_atom": {"HSE06": 0.019, "DD-PBE0": 0.02, "r²SCAN": 0.026, "PBEsol": 0.033, "PBEsol on the mesh": 0.033}, "spin_in_its_sphere_in_HSE06": {"p": 0.005}, "isotropic_a_MHz": {"HSE06": -0.11, "DD-PBE0": -0.13, "r²SCAN": -1.69, "PBEsol": -0.04, "PBEsol on the mesh": 0.16}, "core's_part_of_a_in_HSE06_MHz": 0.55, "axial_b_MHz": {"HSE06": -2.72, "DD-PBE0": -2.72, "r²SCAN": -2.7, "PBEsol": -2.86, "PBEsol on the mesh": -2.84}, "principal_values_in_HSE06_MHz": [-5.56, 3.99, 1.24], "axis_of_b_in_HSE06": "0.79 -0.29 0.54", "quadrupole_coupling_eQVzz/h_MHz": {"HSE06": -3.39, "DD-PBE0": -3.35, "r²SCAN": -3.24, "PBEsol": -2.94, "PBEsol on the mesh": -2.93}, "η_in_HSE06": 0.25}, {"nucleus": "¹¹⁵In", "count": 2, "place_Å": "2.18 0.01 -2.54", "from_the_nearest_atom_with_the_most_spin_Å": 3.35, "neighbours": "6 O at 2.13 to 2.25 Å", "spin_on_each_atom": {"HSE06": 0.0, "DD-PBE0": 0.0, "r²SCAN": -0.001, "PBEsol": -0.002, "PBEsol on the mesh": -0.002}, "isotropic_a_MHz": {"HSE06": -4.7, "DD-PBE0": -4.9, "r²SCAN": -10.8, "PBEsol": -26.7, "PBEsol on the mesh": -33.3}, "axial_b_MHz": {"HSE06": 0.53, "DD-PBE0": 0.53, "r²SCAN": 0.63, "PBEsol": 0.54, "PBEsol on the mesh": 0.62}, "principal_values_in_HSE06_MHz": [-5.38, -5.08, -3.64], "axis_of_b_in_HSE06": "-0.67 -0.10 0.74", "quadrupole_coupling_eQVzz/h_MHz": {"HSE06": 139, "DD-PBE0": 139, "r²SCAN": 132, "PBEsol": 134, "PBEsol on the mesh": 135}, "η_in_HSE06": 0.65}, {"nucleus": "¹¹⁵In", "count": 2, "place_Å": "2.53 2.88 0.02", "from_the_nearest_atom_with_the_most_spin_Å": 3.83, "neighbours": "6 O at 2.12 to 2.22 Å", "spin_on_each_atom": {"HSE06": 0.001, "DD-PBE0": 0.001, "r²SCAN": 0.001, "PBEsol": 0.001, "PBEsol on the mesh": 0.001}, "isotropic_a_MHz": {"HSE06": 3.86, "DD-PBE0": 3.93, "r²SCAN": 3.72, "PBEsol": 8.61, "PBEsol on the mesh": 9.25}, "axial_b_MHz": {"HSE06": 0.41, "DD-PBE0": 0.41, "r²SCAN": 0.44, "PBEsol": 0.53, "PBEsol on the mesh": 0.52}, "principal_values_in_HSE06_MHz": [4.67, 3.52, 3.37], "axis_of_b_in_HSE06": "0.50 0.86 0.12", "quadrupole_coupling_eQVzz/h_MHz": {"HSE06": -121, "DD-PBE0": -120, "r²SCAN": -115, "PBEsol": -117, "PBEsol on the mesh": -117}, "η_in_HSE06": 0.63}], "agreement_between_methods": {"about": "Each is against HSE06. The overlap is 1 − Σ|s − s′|/Σ(|s| + |s′|) over all atoms, and is 1 where their spins are the same. The counts and the mean are over the shells above that have a principal value of 5 MHz or more in HSE06, and the mean is of the changes' sizes, in the principal value whose axis lies nearest to that of HSE06's largest. DD-PBE0 has nearly HSE06's share of exact exchange in this host, so their agreement is little test.", "DD-PBE0": {"overlap_of_the_atoms'_spins": 1.0, "shells_with_the_same_sign_of_a": "7 of 7", "same_strongest_shell": true, "mean_change_in_the_largest_principal_value_percent": 2}, "r²SCAN": {"overlap_of_the_atoms'_spins": 0.96, "shells_with_the_same_sign_of_a": "7 of 7", "same_strongest_shell": true, "mean_change_in_the_largest_principal_value_percent": 37}, "PBEsol": {"overlap_of_the_atoms'_spins": 0.9, "shells_with_the_same_sign_of_a": "7 of 7", "same_strongest_shell": false, "mean_change_in_the_largest_principal_value_percent": 89}}, "host_crystal": {"space_group": "Ia-3", "primitive_cell_Å": ["5.0785 5.0785 5.0785", "5.0785 -5.0785 -5.0785", "-5.0785 5.0785 -5.0785"], "supercell_matrix": [[-1, 1, 0], [-1, -1, -2], [-1, -2, -1]], "nearest_image_Å": 14.4}, "run_times": ["a rough start in PBEsol or PBEsol+U, an HSE06 relaxation, and the couplings in HSE06 and then in the three other methods, and in PBEsol on a mesh, in VASP (160 atoms): 32,124 s on 32 vCPUs (AMD EPYC)."]}